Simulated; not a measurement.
{"material": "amorphous Ta₆₄Mg₃₆ oxide", "nominal_atomic_percent": {"Mg": 12.16, "O": 66.22, "Ta": 21.62}, "how_its_cells_were_made": "The learned potential PET-MAD-S 1.6 cooled 6 melts of about 102 atoms (starting temperature 4000 to 4500 K) at 88 to 99 K/ps, with its pressure corrected to DFT's, to 45% of their starting temperature, and then to 300 K in a few ps. VASP, in r²SCAN+rVV10 without spin, then relaxed each glass's atoms and volume at 0 K. Springs kept the hot anions from pairing. So fast a quench leaves more disorder than a real glass has, and the composition may really crystallise or unmix.", "cell": "Number 1 of 6. One cell's values scatter about the glass's.", "atoms_in_the_cell": {"Mg": 12, "O": 67, "Ta": 22}, "structure": {"method": "A learned potential's quench, last relaxed in r²SCAN+rVV10 by our DFT code.", "cubic_cell_side_angstrom": 10.965, "positions_angstrom": {"Mg": [[1.2, 3.08, 1.95], [1.41, 10.49, 8.74], [10.36, 5.05, 6.85], [5.08, 1.89, 8.5], [3.62, 0.74, 6.31], [2.46, 10.88, 0.95], [0.65, 8.47, 6.1], [5.64, 9.85, 2.03], [9.02, 2.98, 4.52], [1.85, 5.91, 5.02], [3.87, 3.95, 5.58], [2.26, 4.39, 10.35]], "O": [[3.47, 2.4, 7.39], [1.35, 10.5, 2.56], [2.66, 4.19, 1.24], [5.59, 0.76, 6.87], [7.47, 10.34, 1.31], [10.52, 2.94, 7.14], [4.48, 8.27, 10.41], [6.59, 6.65, 6.98], [2.28, 1.92, 3.31], [8.61, 9.33, 10.19], [10.59, 1.77, 3.97], [0.22, 9.8, 4.62], [2.22, 7.96, 4.8], [4.88, 3.08, 10.1], [3.17, 10.8, 4.56], [2.44, 9.68, 10.35], [0.07, 7.09, 3.73], [5.59, 4.06, 6.44], [4.06, 8.79, 2.6], [3.09, 4.96, 3.83], [1.46, 8.13, 1.39], [9.8, 1.41, 1.11], [8.71, 6.72, 2.23], [7.73, 7.53, 4.91], [9.38, 2.36, 9.53], [8.4, 4.55, 10.79], [5.21, 8.52, 5.3], [4.89, 0.21, 9.58], [1.81, 4.37, 8.44], [1.25, 1.62, 8.88], [8.08, 4.89, 3.69], [0.83, 6.54, 6.73], [7.84, 1.66, 3.47], [10.33, 4.67, 4.89], [7.01, 2.99, 8.63], [9.71, 7.12, 0.09], [1.48, 1.57, 0.67], [7.32, 10.21, 5.55], [10.75, 4.51, 2.07], [10.69, 10.84, 9.87], [10.04, 5.54, 8.72], [1.82, 3.97, 5.84], [8.47, 8.64, 7.48], [6.93, 7.39, 10.8], [4.81, 3.11, 2.46], [1.26, 6.27, 10.4], [7.04, 2.17, 0.71], [4.22, 0.36, 1.61], [6.81, 8.17, 2.26], [7.95, 2.07, 5.95], [1.5, 1.14, 6.04], [3.49, 5.93, 6.55], [9.77, 9.18, 2.01], [2.53, 7.92, 8.69], [8.78, 0.48, 7.84], [3.67, 5.89, 9.57], [5.77, 5.0, 0.85], [5.66, 0.16, 3.65], [0.33, 3.71, 10.65], [5.4, 5.95, 3.37], [3.05, 10.32, 7.62], [6.21, 5.32, 9.32], [4.72, 2.07, 4.91], [8.46, 4.36, 6.98], [3.79, 6.56, 1.05], [0.11, 9.41, 7.72], [5.67, 8.99, 7.9]], "Ta": [[4.06, 4.89, 2.27], [8.79, 2.43, 7.77], [4.23, 9.65, 8.93], [6.55, 3.63, 10.56], [3.72, 8.99, 4.34], [6.87, 8.52, 6.44], [7.11, 6.65, 3.41], [6.73, 4.91, 7.48], [9.45, 9.87, 8.58], [0.39, 8.83, 2.82], [0.05, 1.71, 10.43], [1.01, 0.65, 4.26], [2.49, 7.64, 10.79], [9.93, 5.55, 3.3], [8.12, 1.06, 1.73], [8.33, 8.28, 0.82], [1.62, 2.75, 7.24], [6.53, 0.93, 5.29], [2.36, 6.17, 7.92], [4.17, 1.47, 3.13], [5.29, 6.48, 10.6], [10.09, 5.32, 10.48]]}}, "density": {"method": "The volume that VASP's r²SCAN+rVV10 gave after the learned potential's quench.", "known_error": "It was 4% from the measured density (root mean square) in 45 oxide glasses and dense films.", "g_per_cm3": 6.73}, "thermal_conductivity": {"method": "Calculated by the harmonic theory of Allen and Feldman, in r²SCAN+rVV10 without spin, by our plane-wave PAW DFT code. That relaxed the cell's atoms again at its volume, to 0.003 eV/Å, and found its force constants by perturbation theory, at 500 eV and Γ. They were interpolated to 4×4×4 wavevectors, with the long-ranged forces of the Born charges. A mode's diffusivity sums its couplings to the others by the heat flux, and we gave that sum's delta function a Gaussian's standard deviation of 1.1 meV, which is four spacings of the lower half of the modes. The modes have Bose–Einstein statistics, and the structure is frozen at every temperature. Anharmonicity, the long free paths of sound waves, any electrons' heat and a film's interfaces are left out.", "known_error": "It usually reads low, and it failed its check on films. For about 55 bulk oxide glasses at room temperature, it gave a median 0.8 of the measured value, and 0.65 to 1.1 for eight in ten. About a quarter of those were measured as diffusivities, which we multiplied by our own heat capacities. For 19 oxide and nitride films the median was 0.8 too, but that range was 0.5 to 1.6, and it predicted the changes between one laboratory's films no better than assuming none. In–Zn and In–Ga–Zn oxides read 0.45 to 0.75, and no oxide of Hf or Zr could be checked. Other temperatures are nearly unchecked, and the cold values can be much lower still, as Si₃N₄'s was at 100 K.", "at_300_k_w_per_m_k": 0.772, "along_x_y_and_z_at_300_k_w_per_m_k": [0.779, 0.779, 0.758], "by_temperature_w_per_m_k": {"100 K": 0.392, "150 K": 0.538, "200 K": 0.642, "250 K": 0.717, "300 K": 0.772, "400 K": 0.843, "500 K": 0.885, "600 K": 0.91}}, "dielectric_response": {"method": "Perturbation theory in r²SCAN+rVV10 by our DFT code, on a shifted 2×2×2 mesh, with the ions' part from the harmonic modes at Γ. One soft mode can dominate that part in a cell.", "known_error": "These weren't themselves checked against measurements. In 356 oxide cells both constants were a median 2% above those of a method in VASP, whose static constant erred by about 25% against measured oxides. That one was 1.6 to 1.8 times too high for five of nine films with much La or Zr, and only 0.4 to 0.6 of the four highest measured constants, those of Nb₂O₅, SrTa₂O₆, LaLuO₃ and a bismuth borate.", "electronic_dielectric_constant": 3.87, "static_dielectric_constant": 16.9, "mean_born_charges_e": {"Mg": 2.31, "O": -2.28, "Ta": 5.68}}, "run_times": ["r²SCAN+rVV10 relaxation, perturbation theory with a field and Allen–Feldman sums in our DFT code (101 atoms): 525 s on 16 vCPUs (AMD EPYC)."]}